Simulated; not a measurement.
{"formula": "V5Fe2", "space_group": "C2/m", "property": "altermagnetism and spin splitting", "method": {"name": "r²SCAN", "program": "dft", "known_error": "Its classing of a given order agreed with a second analysis for all 137 antiferromagnets in our tests, so it is as sure as the calculated order and structure."}, "notes": ["In the calculated order, spins are opposed in all of the Fe–V2 pairs at 2.53 Å and in all of the Fe–V3 pairs at 2.53 Å. An element's sites are numbered as they come in the structure. The real crystal's pattern can be another.", "The remaining notes are on the crystal's structure and ground state.", "r²SCAN puts the magnetic metals Cr, Fe and Co too low in energy beside many of their compounds, so one that has been made can seem unstable, most of all where that element is among its competing phases.", "r²SCAN can give a metal moments that are too large, or that the real one lacks, and can choose the wrong order."], "values": {"is_altermagnet": false, "largest_spin_moment_within_a_sphere_μB": 1.98}, "structure": {"cell": {"a": 9.273, "b": 2.961, "c": 6.538, "beta": 98.25}, "sites": [["V", "2a", 0, 0, 0], ["V", "4i", 0.1401, 0, 0.4289], ["V", "4i", 0.2846, 0, 0.8556], ["Fe", "4i", 0.4276, 0, 0.2869]], "relaxed_in": "r²SCAN", "starting_structure": "a calculated one from the Alexandria database"}, "ground_state": {"method": "r²SCAN", "program": "dft", "energy_above_hull_meV_per_atom": 18, "magnetic_order": "antiferromagnetic"}, "notes_on_the_results": {"notes": ["It isn't an altermagnet, since a translation takes one spin's atoms to the other's, which makes the two spins' bands the same at every k-point. None of the orders that were searched is one."]}}